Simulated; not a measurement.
{"formula": "NaIBr4", "space_group": "C2/c", "property": "refractive index and optical absorption", "method": {"name": "r²SCAN+rVV10 by independent particles, moved to HSE06's gap, without excitons, local fields, phonons or spin–orbit coupling", "program": "dft", "known_error": "In our tests on 54 crystals with direct gaps over 1.2 eV, it missed the refractive index measured below the gap by 3% on average, while Abbe numbers were about a quarter too high, and absorption near the edge was often only half the measured."}, "notes": ["Local fields would lower the index and the absorption most for light polarised perpendicular to its layers. In our tests on four layered semiconductors, that index less the one within the layers was 0.2 to 0.6 too high, so a large birefringence may be half the real one, and a small one many times too small or of the wrong sign. If p, d or f levels of I form a band edge, spin–orbit coupling mixes them, which can brighten a weak or forbidden transition, though not one that parity forbids, and can shrink the spread between polarisations.", "The onsets share the error of HSE06's gap. In our tests on 150 semiconductors to which it gave 1 to 4 eV, HSE06 missed the measured gap by 0.3 eV on average, and was up to about 1 eV too narrow in ionic ones.", "Coordinates of k are in the reciprocal axes of the conventional cell.", "The remaining notes are on the crystal's structure and ground state.", "The gap of a halide in r²SCAN+rVV10 is typically 25 to 35% too narrow, by our tests.", "With spin–orbit coupling a gap in r²SCAN+rVV10 is usually too narrow, so it needn't be nearer the real one than the gap without."], "caution": "Some of these results are doubtful; see the notes after them.", "structure": {"cell": {"a": 8.027, "b": 14.82, "c": 7.883, "beta": 118.96}, "sites": [["Na", "4e", 0, 0.0607, 0.25], ["I", "4e", 0, 0.5654, 0.25], ["Br", "8f", 0.2383, 0.0685, 0.6841], ["Br", "8f", 0.2499, 0.1915, 0.2119]], "relaxed_in": "r²SCAN+rVV10", "starting_structure": "a calculated one from the Open Quantum Materials Database"}, "values": {"refractive_index_at_long_wavelengths": 2.24, "electronic_permittivity": 5.0, "refractive_index_at_589_nm": 2.47, "refractive_index_at_589_nm_by_polarisation": {"at 18° from c": 1.68, "at 11° from a": 2.72, "along b": 2.84}, "birefringence_at_long_wavelengths": 0.863, "birefringence_at_589_nm": 1.155, "abbe_number": null, "onset_of_direct_absorption_at_1_per_μm_eV": 2.84, "onset_above_band_gap_eV": 0.11, "onset_of_direct_absorption_at_10_per_μm_eV": 3.35, "direct_absorption_at_589_nm_per_μm": 0, "efficiency_of_an_ideal_solar_cell_0.5_μm_thick_by_direct_absorption_percent": 6.4}, "ground_state": {"method": "r²SCAN+rVV10", "program": "dft", "energy_above_hull_meV_per_atom": 20, "magnetic_order": "none"}, "notes_on_the_results": {"notes": ["Every transition is moved up by 0.74 eV, which makes the least direct gap 2.74 eV, as in HSE06. That is also its band gap, to within 0.02 eV.", "The transition across r²SCAN+rVV10's least direct gap, at a point near k = (0.11, 1, −0.44), is weak: its Kane energy 2|p|²/m is 0.01 eV, as a mean over polarisations. The first transition at that point whose mean Kane energy is 1 eV or more lies 0.72 eV higher.", "Some polarisation reaches 1 per μm at 2.83 eV, and at 3.05 eV all of them do, a spread of 0.22 eV. The first polarisation lies along b and the last at 14° from c, 90° apart.", "Up to 10 eV, the mean ε₂, smoothed by 0.1 eV, has a peak of 14 at 3.6 eV.", "The mean index rises by 0.2477 from 656 to 486 nm, for an Abbe number of 5.9, which doesn't count, since the crystal absorbs at or near those wavelengths.", "Sunlight (AM1.5G) offers 3.7 mA/cm² above the band gap of 2.73 eV, of which a film 500 nm thick on a mirror, with no reflection at its front, absorbs 2.9. With only the radiative loss of a perfect absorber with that gap, a film's efficiency would be 6.4%.", "Spin–orbit coupling, which is left out, narrows the least direct gap by 0.12 eV, and may move the onsets by as much.", "The remaining notes are on the crystal's structure and ground state.", "The crystal's relaxation moved far from the starting structure."]}, "run_times": {"this_property": ["HSE06 single point with band energies (12 atoms, 3×3×3 k-mesh, bands at 8 k-points): 26 s on 16 vCPUs (AMD EPYC).", "r²SCAN+rVV10 single point with independent-particle optics (12 atoms, 48 k-points, 24-point k-mesh for the optics, 125 bands, k·p interpolation between the k-points): 1.8 min on 4 vCPUs (Intel Xeon).", "r²SCAN+rVV10 single point with independent-particle optics (12 atoms, 48 k-points, 1 k-point for the optics, 25 empty bands): 82 s on 4 vCPUs (Intel Xeon).", "Together these used 19 vCPU-minutes."]}}